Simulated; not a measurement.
{"formula": "Rb2WO4", "space_group": "C2/m", "property": "dielectric response", "method": {"name": "r²SCAN perturbation theory, at 0 K", "program": "dft", "known_error": "In our tests against measurements, in r²SCAN, electronic permittivities under 5, in transition metals' compounds, were typically 10% off (4 crystals), and static ones under 20 were 4% off (85, mostly measured at room temperature)."}, "notes": ["The indices and the reflectance, at normal incidence, hold well below the gap and above the vibrations, and the polarisability is by Clausius and Mossotti's relation. A single permittivity is a mean over directions, and the single index and the reflectance follow from the mean electronic permittivity. The principal indices are listed lowest first, and the birefringence is their spread.", "Tensors have x along a and y in the plane of a and b, and a Born tensor is that of the atom at its site's listed position, with a row for each direction of the field. An element's sites are numbered in the structure's order.", "The listed frequencies are harmonic, at Γ and transverse, with each degenerate set given once. Stability away from Γ wasn't calculated.", "The values leave out spin–orbit coupling.", "The remaining notes are on the crystal's structure and ground state.", "In a wide-gap oxide of Ti, V, Nb, Ta, Mo or W, the gap in r²SCAN is typically 0 to 15% below the measured edge of absorption, by our tests."], "structure": {"cell": {"a": 12.874, "b": 6.27, "c": 7.874, "beta": 115.82}, "sites": [["Rb", "4i", 0.0104, 0, 0.2368], ["Rb", "4i", 0.3444, 0, 0.2553], ["W", "4i", 0.3257, 0, 0.7774], ["O", "4i", 0.1746, 0, 0.6258], ["O", "4i", 0.4097, 0, 0.6472], ["O", "8j", 0.1421, 0.2681, 0.0782]], "relaxed_in": "r²SCAN", "starting_structure": "a measured one from the Crystallography Open Database"}, "values": {"static_permittivity": 6.2, "electronic_permittivity": 2.54, "ionic_permittivity": 3.66, "refractive_index": 1.59, "principal_refractive_indices": [1.588, 1.594, 1.6], "birefringence": 0.012, "reflectance_below_the_gap": 0.052, "electronic_polarisability_Å3_per_formula_unit": 11.6, "static_permittivity_tensor": [[5.52, 0, -0.15], [0, 8.04, 0], [-0.15, 0, 5.05]], "electronic_permittivity_tensor": [[2.54, 0, 0], [0, 2.56, 0], [0, 0, 2.52]], "born_charges_e": [{"site": "Rb1", "mean": 1.31, "tensor": [[1.27, 0, 0.11], [0, 1.35, 0], [0.17, 0, 1.31]]}, {"site": "Rb2", "mean": 1.25, "tensor": [[1.32, 0, -0.11], [0, 1.16, 0], [-0.16, 0, 1.28]]}, {"site": "W", "mean": 3.16, "tensor": [[3.18, 0, 0.07], [0, 3.19, 0], [0.04, 0, 3.12]]}, {"site": "O1", "mean": -1.43, "tensor": [[-1.95, 0, -0.84], [0, -0.8, 0], [-0.88, 0, -1.54]]}, {"site": "O2", "mean": -1.44, "tensor": [[-2.15, 0, 0.76], [0, -0.76, 0], [0.79, 0, -1.4]]}, {"site": "O3", "mean": -1.43, "tensor": [[-0.83, 0.05, 0.01], [0.1, -2.07, -0.82], [0.02, -0.79, -1.38]]}], "infrared_active_frequencies_cm-1": [57, 70, 73, 91, 100, 107, 108, 142, 145, 294, 305, 315, 332, 351, 828, 830, 835, 937], "permittivity_that_each_adds": [1.24, 0.12, 0.09, 0.24, 0.54, 0.53, 0.3, 0.01, 0.01, 0.06, 0.11, 0.07, 0.01, 0.0, 0.11, 0.11, 0.11, 0.0], "other_optical_frequencies_cm-1": [38, 40, 51, 64, 70, 72, 92, 100, 104, 113, 115, 146, 313, 322, 325, 325, 351, 825, 830, 848, 938], "highest_polar_longitudinal_frequency_cm-1": 937}, "ground_state": {"method": "r²SCAN", "program": "dft", "energy_above_hull_meV_per_atom": 0, "magnetic_order": "none"}, "notes_on_the_results": {"notes": ["Of the 3.66 that the ions add to the mean permittivity, 1.24 comes from the vibration at 57 cm⁻¹ (kinetic energy 46% O, 40% Rb and 14% W), 0.54 from that at 100 cm⁻¹ (64% Rb and 29% W) and 0.53 from that at 107 cm⁻¹ (68% Rb and 23% W). The polar vibrations' mean frequency, weighted by what each adds and taken over inverse squares, is 79 cm⁻¹.", "The lowest optical vibration's kinetic energy is 56% Rb, 29% W and 16% O, and the highest one's 100% O.", "The structure's symmetry forbids piezoelectricity."]}, "run_times": {"this_property": ["r²SCAN DFPT Γ-point phonons, permittivity and Born charges with their ground state (14 atoms, 36 k-points, further k-points of its own for the field's response): 51 s on 4 vCPUs (Intel Xeon 6975P-C)."]}}